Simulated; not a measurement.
{"material": "Pnnm NiSb₂(101) on Fm-3m VN(100)", "family": "joints between two conductors", "design": {"substrate": "VN", "film": "NiSb2", "fit": 1}, "method": "One abrupt interface between two stoichiometric slabs in vacuum, at 0 K, with the film strained to the substrate. Indices are on the axes of each space group's standard setting. Each crystal was relaxed beforehand in r²SCAN+rVV10 in VASP. The learned potential PET-MAD ranked its faces and endings, and with D3 chose the arrangement, and but for magnetic metals and some other magnets set the film's thinning and inner displacements and each slab's far face, which DFT holds as they are. r²SCAN+rVV10 in our DFT code (PAW, 480 eV, dipole correction) relaxed up to 6 Å on each side of the interface, and the same atoms of each slab alone, for up to three pairs of endings. The values are those of the pair with the highest work of separation less the cost of its two cuts, which is the potential's less what the bare slabs gain in DFT.", "check_against_measurements": {"summary": "The works were compared with published values for 30 pairs. The 6 pairs of solid elements, whose values rest on estimated surface energies, were 0.27 J/m² off (root mean square), but the 24 of a metal on a carbide, nitride or boride, mostly measured as liquid drops and then raised by 28% (the median by which the solid metals' calculated surface energies exceed their liquids' measured surface tensions), were 1.3 J/m² too high on average, and their differences hardly beat predicting none (1.15 against 1.26 J/m²). The work functions of 41 faces, nearly all of elements, were 0.31 eV off, and 0.11 eV too low on average. Works between other compounds, and the distance, are unchecked. About a fifth of the library was added after this comparison: most of its magnets, ordered alloys and semimetals, every crystal of over 24 atoms, and those with Pr, Nd or a noble gas.", "properties": {"work of separation": {"bar": "missed, with an error in a change of 1.18 J/m², against a bar of 0.45 and 1.44 for predicting no change", "least_change_taken_as_resolved": "1.45 J/m²"}, "contact potential": {"bar": "missed, with an error in a change of 0.41 eV, against a bar of 0.30 and 0.82 for predicting no change", "least_change_taken_as_resolved": "0.45 eV"}}}, "warnings": ["VN is taken to have no magnetic order, and so has no spin here, whether or not r²SCAN would give it a moment.", "Nothing tests how far the two crystals would react in time, or whether this interface could be grown. Other faces, endings or oxygen contents can give very different values."], "substrate": {"formula": "VN", "space_group": "Fm-3m", "lattice_lengths_A": [4.099, 4.099, 4.099], "face": "(100)", "cells_in_the_ending": 1, "outer_planes_before_relaxing": "VN, VN at 2.0 Å", "on_the_relaxed_bare_face": "each element's outermost atom lies at a depth of 0.0 Å for N and 0.3 Å for V", "bare_work_function_eV": 3.74}, "film": {"formula": "NiSb2", "space_group": "Pnnm", "lattice_lengths_A": [5.172, 6.294, 3.848], "face": "(101)", "cells_in_the_ending": 1, "outer_planes_before_relaxing": "Sb₂, Ni₂ at 0.7 Å, Sb₂ at 1.4 Å", "on_the_relaxed_bare_face": "each element's outermost atom lies at a depth of 0.0 Å for Sb and 0.8 Å for Ni", "note": "The lattice lengths are the unstrained crystal's, and the bare levels the strained film's.", "bare_work_function_eV": 4.65}, "fit": "1 cell of NiSb₂(101) on 5 of VN(100), with [10-1] along [01-3], in 42.0 Å² and 84 atoms; the film is strained by +3.0% and +0.5% in the plane and −1.2% along its normal", "values": {"work_of_separation_J_per_m2": 1.07, "shortest_distance_across_A": 2.78, "contact_potential_eV": 0.91}, "standard_errors": {}, "definitions": {"work_of_separation_J_per_m2": "The energy to part the interface into two relaxed slabs, with the film still strained.", "shortest_distance_across_A": "The shortest distance between an atom of the substrate and one of the film.", "contact_potential_eV": "The film's work function less the substrate's, on the bare faces that join."}, "search": ["the learned potential PET-MAD, with D3's dispersion, relaxed 32 placings, and has a work of separation of 1.29 J/m² for this one", "VN ends, before relaxing and in one cell of its face, in VN, VN at 2.0 Å", "NiSb₂ ends, before relaxing and in one cell of its face, in Sb₂, Ni₂ at 0.7 Å, Sb₂ at 1.4 Å"], "other_endings": [], "bonding": "shortest distance across 2.78 Å (Sb–V, the film's atom first); contacts within 1.17 times their covalent radii and 0.7 Å of both atoms' shortest: Sb–V 4.8 per nm² at 2.78 Å", "structure": {"cell_A": [[2.899, 5.797, 0.0], [-5.797, 2.899, 0.0], [0.0, 0.0, 35.84]], "symbols": "V N V N V N V N V N V N V N V N V N V N V N V N V N V N V N V N V N V N V N V N V N V N V N V N V N V N V N V N V N V N Sb Sb Ni Ni Sb Sb Sb Sb Ni Ni Sb Sb Sb Sb Ni Ni Sb Sb Sb Sb Ni Ni Sb Sb", "substrate_atoms": 60, "positions_from_the_learned_potential_A": [[-1.45, 4.35, 6.8], [-2.89, 5.8, 6.55], [-2.9, 2.9, 8.6], [-1.45, 4.35, 8.71], [-1.45, 4.35, 10.75], [-2.9, 2.9, 10.75], [-2.65, 2.89, 12.69], [-1.21, 4.32, 12.8], [-1.22, 4.23, 14.93], [-2.73, 2.89, 14.8], [-2.61, 2.86, 16.74], [-1.24, 4.36, 16.94], [-1.45, 7.25, 6.8], [-5.79, 2.9, 6.55], [-2.9, 5.79, 8.6], [-1.45, 7.24, 8.71], [-1.45, 7.25, 10.75], [-2.9, 5.8, 10.75], [-2.61, 5.76, 12.68], [-1.22, 7.22, 12.82], [-1.31, 7.23, 14.95], [-2.68, 5.73, 14.8], [-2.59, 5.82, 16.75], [-1.18, 7.25, 17.0], [-4.35, 4.35, 6.8], [0.0, 2.9, 6.55], [-2.9, 8.69, 8.6], [-4.34, 4.35, 8.71], [-4.35, 4.35, 10.75], [0.0, 0.0, 10.75], [-5.48, 2.89, 12.66], [-4.12, 4.35, 12.79], [-4.27, 4.34, 14.95], [-5.61, 2.92, 14.79], [-5.51, 2.77, 16.82], [-4.09, 4.34, 16.86], [1.45, 4.35, 6.8], [0.0, 5.8, 6.55], [0.0, 2.9, 8.6], [1.45, 4.35, 8.71], [1.45, 4.35, 10.75], [-0.0, 2.9, 10.75], [0.33, 2.92, 12.66], [1.7, 4.35, 12.79], [1.82, 4.34, 14.94], [0.26, 2.94, 14.78], [0.11, 2.88, 16.81], [1.67, 4.32, 16.85], [-1.45, 1.45, 6.8], [-2.89, 2.9, 6.55], [0.0, 5.79, 8.6], [-1.45, 1.45, 8.71], [-1.45, 1.45, 10.75], [-0.0, 5.8, 10.75], [0.28, 5.77, 12.69], [-1.22, 1.45, 12.8], [-1.21, 1.54, 14.93], [0.22, 5.79, 14.84], [0.18, 5.88, 16.74], [-1.22, 1.41, 16.95], [-0.16, 6.63, 29.29], [-2.78, 4.31, 29.29], [-4.6, 2.73, 28.45], [-0.33, 4.22, 28.44], [-0.49, 1.75, 28.31], [-3.58, 6.92, 28.31], [-0.67, 5.54, 26.41], [-3.34, 3.25, 26.41], [-2.36, 7.39, 25.99], [-0.85, 3.02, 25.99], [-1.06, 0.56, 25.27], [-4.2, 5.75, 25.27], [-1.57, 3.7, 23.55], [-1.38, 7.21, 23.56], [-3.19, 5.57, 22.81], [-1.81, 1.25, 22.85], [0.94, 4.56, 22.46], [-5.1, 3.94, 22.51], [-2.29, 2.26, 20.45], [-2.06, 5.79, 20.39], [-3.95, 4.18, 20.37], [0.46, 5.56, 20.26], [0.3, 3.13, 19.54], [-2.89, 8.42, 19.55]], "relaxed_positions_A": [[-1.45, 4.35, 6.8], [-2.89, 5.8, 6.55], [-2.9, 2.9, 8.6], [-1.45, 4.35, 8.71], [-1.45, 4.35, 10.75], [-2.9, 2.9, 10.75], [-2.75, 2.91, 12.74], [-1.44, 4.44, 12.78], [-1.41, 4.21, 14.85], [-2.98, 2.91, 14.81], [-2.88, 2.86, 16.73], [-1.45, 4.35, 16.9], [-1.45, 7.25, 6.8], [-5.79, 2.9, 6.55], [-2.9, 5.79, 8.6], [-1.45, 7.24, 8.71], [-1.45, 7.25, 10.75], [-2.9, 5.8, 10.75], [-2.93, 5.92, 12.73], [-1.38, 7.27, 12.83], [-1.54, 7.23, 14.96], [-2.88, 5.71, 14.8], [-2.86, 5.78, 16.72], [-1.4, 7.2, 17.03], [-4.35, 4.35, 6.8], [0.0, 2.9, 6.55], [-2.9, 8.69, 8.6], [-4.34, 4.35, 8.71], [-4.35, 4.35, 10.75], [0.0, 0.0, 10.75], [-5.79, 2.69, 12.69], [-4.34, 4.34, 12.74], [-4.49, 4.32, 14.89], [-5.84, 2.95, 14.78], [-5.66, 2.77, 16.82], [-4.32, 4.35, 16.89], [1.45, 4.35, 6.8], [0.0, 5.8, 6.55], [0.0, 2.9, 8.6], [1.45, 4.35, 8.71], [1.45, 4.35, 10.75], [0.0, 2.9, 10.75], [-0.16, 2.86, 12.7], [1.35, 4.34, 12.79], [1.62, 4.36, 14.88], [0.07, 2.93, 14.78], [-0.15, 2.86, 16.8], [1.46, 4.33, 16.84], [-1.45, 1.45, 6.8], [-2.89, 2.9, 6.55], [0.0, 5.79, 8.6], [-1.45, 1.45, 8.71], [-1.45, 1.45, 10.75], [0.0, 5.8, 10.75], [0.04, 5.92, 12.71], [-1.39, 1.38, 12.83], [-1.46, 1.58, 14.95], [0.01, 5.82, 14.88], [0.06, 5.94, 16.79], [-1.41, 1.41, 16.99], [-0.07, 7.21, 29.46], [-2.69, 4.89, 29.46], [-4.51, 3.31, 28.61], [-0.25, 4.8, 28.61], [-0.4, 2.33, 28.47], [-3.5, 7.5, 28.47], [-0.58, 6.12, 26.58], [-3.26, 3.83, 26.58], [-2.27, 7.97, 26.16], [-0.77, 3.6, 26.16], [-0.97, 1.14, 25.44], [-4.11, 6.33, 25.44], [-1.57, 4.06, 23.69], [-1.42, 7.59, 23.68], [-3.23, 5.91, 23.01], [-1.83, 1.59, 23.04], [0.91, 4.9, 22.5], [-5.14, 4.29, 22.51], [-2.45, 2.29, 20.57], [-2.25, 5.83, 20.5], [-4.14, 4.19, 20.26], [0.27, 5.6, 20.18], [0.08, 3.17, 19.55], [-3.08, 8.42, 19.58]], "largest_force_eV_per_A": 0.077}, "run_times": ["structure search with the learned potential PET-MAD and D3 (84 atoms): 203 s on 16 vCPUs (AMD EPYC).", "r²SCAN+rVV10 relaxation of a slab in our DFT code, 4 runs (24 to 84 atoms): 67 to 733 s each on 16 vCPUs (AMD EPYC).", "r²SCAN+rVV10 single point of a slab in our DFT code, 3 runs (24 to 84 atoms): 38 to 119 s each on 16 vCPUs (AMD EPYC)."]}